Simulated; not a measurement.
{"material": "amorphous B₂Ca₂O₅ on 4H-SiC", "family": "amorphous insulators on GaN and silicon carbide", "design": {"channel": "4H-SiC", "host": "B", "guest": "Ca", "share": 0.5, "nitrogen": 0}, "what": "one cell of amorphous B₂Ca₂O₅", "formula": "Ca28B28O70", "method": "Quenched from the melt with the learned potential PET-MAD, which also gave the vibrations, and relaxed with its cell in r²SCAN (our DFT code). The gap with vibrations is from one snapshot, so its difference from the gap at rest is noisy. A gap is at Γ. It passes over one filled level for every 20 anions, and up to as many empty ones that are spread over fewer than ten atoms. The optical permittivity is from r²SCAN in VASP.", "check_against_measurements": {"summary": "Barriers for holes were compared with 18 photoemission values from three groups, mostly of simple oxides on GaN. A change of insulator within one group's values was 0.63 eV off, against 1.03 eV for predicting no change, but among the metal oxides alone it was hardly better than predicting no change. Barriers for electrons failed the same check (1.6 eV off, no better than no change), and oxynitrides, the interface's own dipole and the other properties are unchecked.", "properties": {"barrier for holes": {"bar": "missed, with an error in a change of 0.63 eV, where 0.5 was allowed and predicting no change gives 1.03", "least_change_taken_as_resolved": "0.65 eV"}}, "failed": {"barrier for electrons": "an error in a change of 1.63 eV, against a bar of 0.50 and 1.60 for predicting no change"}}, "known_limit": "Against 12 measured cases on GaN and SiC, ten of this method's conduction edges were within about 0.8 eV, as often high as low. MgO's was about 3 eV too low, and that of an oxide of Al and Ti 1.5 eV too high. So a change in the barrier for electrons between insulators was no better than predicting none.", "caveats": ["By our own rule, a cell is partly crystallised if its cations' strongest Bragg peak is over half a perfect crystal's. Glassy ones have 0.15 to 0.4 of it, and some lie between.", "The hybrid's gaps of these glasses can miss those of real films by about 2 eV either way. Silica's is 9.9 eV against a measured 8.9 (Afanas'ev and Stesmans, 2000), and MgO's barriers on GaN are 2.3 eV for holes and 0.1 for electrons, against a measured 1.2 and 2.8 (Supardan and colleagues, 2019)."], "quench_ps": 14.7, "partly_crystallised": false, "density_g_cm3": 2.412, "optical_permittivity_zz": 2.573, "gap_ev": {"r2scan": 4.26, "hse06": 5.355, "dielectric_dependent_pbe0": 7.389, "dielectric_dependent_pbe0_with_vibrations": 7.392}, "cations": {"B": {"anions_around": 2.964, "median_bond_angstrom": 1.371}, "Ca": {"anions_around": 5.857, "median_bond_angstrom": 2.363}}, "largest_force_left_ev_angstrom": 0.041, "structure_from_learned_potential": {"lattice_angstrom": [[12.08, 0.0, 0.0], [0.0, 12.08, 0.0], [0.0, 0.0, 12.08]], "sites_fractional": [["O", 0.8959, 0.6616, 0.6642], ["Ca", 0.7465, 0.8807, 0.3878], ["O", 0.3445, 0.8449, 0.7855], ["B", 0.804, 0.7447, 0.1604], ["O", 0.9365, 0.8406, 0.3781], ["O", 0.5687, 0.2843, 0.818], ["O", 0.8453, 0.8479, 0.2093], ["O", 0.4919, 0.0556, 0.5317], ["B", 0.5672, 0.9898, 0.5828], ["B", 0.6764, 0.0708, 0.2753], ["O", 0.9494, 0.376, 0.1497], ["O", 0.2682, 0.9574, 0.9293], ["O", 0.7317, 0.7074, 0.4396], ["O", 0.1809, 0.605, 0.2335], ["Ca", 0.6082, 0.3318, 0.2802], ["O", 0.3895, 0.7188, 0.1587], ["B", 0.0359, 0.129, 0.8937], ["O", 0.9917, 0.7996, 0.557], ["B", 0.067, 0.5396, 0.8878], ["B", 0.6749, 0.4287, 0.5142], ["B", 0.6408, 0.5037, 0.1586], ["Ca", 0.6529, 0.0287, 0.8019], ["Ca", 0.1388, 0.5246, 0.3879], ["Ca", 0.3495, 0.0069, 0.6801], ["B", 0.9592, 0.3315, 0.2525], ["B", 0.7822, 0.0031, 0.5886], ["O", 0.6171, 0.9738, 0.264], ["B", 0.5108, 0.1986, 0.8716], ["Ca", 0.4242, 0.0246, 0.0057], ["B", 0.7315, 0.4492, 0.8076], ["O", 0.2701, 0.2399, 0.4593], ["O", 0.0297, 0.541, 0.9937], ["O", 0.8258, 0.5028, 0.841], ["O", 0.7118, 0.1155, 0.982], ["B", 0.224, 0.9752, 0.4454], ["O", 0.5307, 0.2025, 0.9884], ["O", 0.0929, 0.4436, 0.834], ["O", 0.4413, 0.2716, 0.3665], ["O", 0.2824, 0.9707, 0.3357], ["B", 0.9793, 0.7594, 0.4502], ["Ca", 0.5537, 0.4114, 0.9753], ["O", 0.3621, 0.394, 0.8625], ["O", 0.596, 0.7458, 0.8662], ["O", 0.8757, 0.6581, 0.167], ["B", 0.9995, 0.3539, 0.4662], ["B", 0.2703, 0.0309, 0.2312], ["Ca", 0.8221, 0.1876, 0.4078], ["Ca", 0.2426, 0.7686, 0.2921], ["O", 0.6824, 0.28, 0.0892], ["Ca", 0.8453, 0.5093, 0.0557], ["O", 0.99, 0.2447, 0.4854], ["O", 0.6423, 0.6764, 0.6177], ["O", 0.9765, 0.0733, 0.9795], ["Ca", 0.1187, 0.9529, 0.054], ["O", 0.9785, 0.3971, 0.3496], ["Ca", 0.2174, 0.2943, 0.7904], ["O", 0.4151, 0.5384, 0.9847], ["O", 0.2794, 0.3887, 0.3301], ["Ca", 0.9606, 0.4916, 0.6968], ["Ca", 0.4912, 0.7581, 0.7104], ["O", 0.2238, 0.8087, 0.1083], ["Ca", 0.0989, 0.367, 0.028], ["B", 0.3258, 0.7729, 0.082], ["Ca", 0.1199, 0.1754, 0.3458], ["O", 0.5329, 0.475, 0.1831], ["O", 0.0453, 0.8467, 0.212], ["O", 0.3658, 0.305, 0.6224], ["O", 0.0249, 0.0896, 0.7881], ["B", 0.6399, 0.8411, 0.909], ["O", 0.7472, 0.3433, 0.7599], ["O", 0.1255, 0.0279, 0.4479], ["O", 0.0046, 0.8025, 0.7491], ["O", 0.6372, 0.154, 0.3415], ["O", 0.6628, 0.5386, 0.0516], ["O", 0.6306, 0.4969, 0.8136], ["Ca", 0.7137, 0.9429, 0.0939], ["O", 0.3843, 0.6122, 0.6324], ["O", 0.7259, 0.4801, 0.2295], ["O", 0.1019, 0.2168, 0.9208], ["B", 0.0381, 0.7455, 0.8454], ["B", 0.6477, 0.1982, 0.0222], ["O", 0.1724, 0.0712, 0.1981], ["O", 0.4554, 0.1159, 0.8279], ["B", 0.3293, 0.6313, 0.5458], ["O", 0.8008, 0.9832, 0.696], ["O", 0.7118, 0.3422, 0.4495], ["O", 0.5816, 0.4174, 0.5741], ["O", 0.6619, 0.1824, 0.6785], ["Ca", 0.915, 0.945, 0.8419], ["B", 0.6979, 0.644, 0.5265], ["B", 0.3353, 0.3076, 0.3823], ["O", 0.6751, 0.9808, 0.5374], ["Ca", 0.0696, 0.6858, 0.1103], ["B", 0.287, 0.2389, 0.5759], ["B", 0.6625, 0.2682, 0.7455], ["B", 0.3203, 0.8637, 0.8923], ["O", 0.2759, 0.648, 0.458], ["O", 0.0019, 0.6581, 0.4147], ["O", 0.3691, 0.7922, 0.9755], ["Ca", 0.0351, 0.0863, 0.5996], ["B", 0.9627, 0.7486, 0.6535], ["O", 0.0334, 0.7991, 0.9417], ["O", 0.2214, 0.1719, 0.64], ["B", 0.9504, 0.8443, 0.2637], ["O", 0.0323, 0.4336, 0.535], ["O", 0.7025, 0.7551, 0.1184], ["Ca", 0.4654, 0.4483, 0.7094], ["Ca", 0.34, 0.5188, 0.1824], ["O", 0.7342, 0.5291, 0.511], ["B", 0.343, 0.4547, 0.9581], ["Ca", 0.5445, 0.2391, 0.5309], ["O", 0.0694, 0.6363, 0.8235], ["O", 0.3691, 0.0465, 0.18], ["Ca", 0.5327, 0.6814, 0.0368], ["Ca", 0.8643, 0.1817, 0.0982], ["O", 0.7502, 0.8665, 0.8945], ["O", 0.8574, 0.0383, 0.5133], ["Ca", 0.4627, 0.0601, 0.3447], ["Ca", 0.8396, 0.5695, 0.3503], ["Ca", 0.7417, 0.6681, 0.7779], ["O", 0.9533, 0.2203, 0.2642], ["O", 0.5748, 0.9181, 0.963], ["O", 0.7783, 0.0786, 0.2266], ["O", 0.5408, 0.9353, 0.6773], ["O", 0.2784, 0.9272, 0.5275], ["O", 0.2677, 0.4208, 0.0357]]}, "structure_after_r2scan": {"lattice_angstrom": [[11.96, 0.197, 0.052], [0.197, 12.382, -0.088], [0.052, -0.088, 11.834]], "sites_fractional": [["O", 0.8982, 0.6594, 0.6705], ["Ca", 0.7228, 0.8653, 0.3872], ["O", 0.3426, 0.8541, 0.7856], ["B", 0.7927, 0.7453, 0.1575], ["O", 0.9166, 0.8334, 0.3821], ["O", 0.5564, 0.2857, 0.8101], ["O", 0.8301, 0.8462, 0.2089], ["O", 0.4932, 0.0617, 0.5333], ["B", 0.5707, 0.9971, 0.5851], ["B", 0.6814, 0.0734, 0.2779], ["O", 0.9493, 0.3729, 0.1419], ["O", 0.2603, 0.9535, 0.9397], ["O", 0.7145, 0.6941, 0.4309], ["O", 0.1871, 0.6142, 0.2417], ["Ca", 0.6127, 0.3316, 0.2767], ["O", 0.3933, 0.7207, 0.1616], ["B", 0.0445, 0.1222, 0.8925], ["O", 0.9876, 0.7927, 0.5579], ["B", 0.0766, 0.5387, 0.8935], ["B", 0.6775, 0.4265, 0.5151], ["B", 0.6426, 0.5016, 0.1565], ["Ca", 0.6628, 0.0292, 0.8056], ["Ca", 0.1402, 0.5277, 0.391], ["Ca", 0.3444, 0.0094, 0.6742], ["B", 0.9609, 0.3299, 0.246], ["B", 0.7893, 0.0081, 0.5896], ["O", 0.6207, 0.9801, 0.2704], ["B", 0.491, 0.2098, 0.8653], ["Ca", 0.4123, 0.0362, 0.9946], ["B", 0.7322, 0.4408, 0.8087], ["O", 0.2711, 0.2433, 0.4483], ["O", 0.036, 0.5428, 0.0008], ["O", 0.8282, 0.4923, 0.837], ["O", 0.7134, 0.1146, 0.9783], ["B", 0.2331, 0.9723, 0.4425], ["O", 0.5277, 0.1952, 0.9783], ["O", 0.1035, 0.4434, 0.8385], ["O", 0.4464, 0.2753, 0.363], ["O", 0.294, 0.9724, 0.3324], ["B", 0.9686, 0.754, 0.4502], ["Ca", 0.5528, 0.4115, 0.9756], ["O", 0.3672, 0.3933, 0.8667], ["O", 0.5998, 0.7518, 0.8647], ["O", 0.8672, 0.6603, 0.1649], ["B", 0.0036, 0.3551, 0.4617], ["B", 0.2795, 0.03, 0.2275], ["Ca", 0.8274, 0.1895, 0.4058], ["Ca", 0.2536, 0.769, 0.3045], ["O", 0.6737, 0.2792, 0.0815], ["Ca", 0.849, 0.5109, 0.053], ["O", 0.9952, 0.249, 0.483], ["O", 0.635, 0.6727, 0.6177], ["O", 0.9822, 0.0715, 0.9792], ["Ca", 0.1118, 0.9486, 0.0643], ["O", 0.9834, 0.3948, 0.3438], ["Ca", 0.2425, 0.2749, 0.7941], ["O", 0.4099, 0.5388, 0.9881], ["O", 0.2872, 0.4013, 0.335], ["Ca", 0.974, 0.4936, 0.7004], ["Ca", 0.4905, 0.7687, 0.7087], ["O", 0.2227, 0.8105, 0.1206], ["Ca", 0.102, 0.3643, 0.0209], ["B", 0.3244, 0.7731, 0.0864], ["Ca", 0.1203, 0.1691, 0.3432], ["O", 0.5351, 0.4733, 0.1832], ["O", 0.0311, 0.8507, 0.2161], ["O", 0.3616, 0.3084, 0.6163], ["O", 0.0377, 0.0772, 0.7867], ["B", 0.6389, 0.8472, 0.9067], ["O", 0.7448, 0.3323, 0.7721], ["O", 0.1341, 0.0272, 0.4495], ["O", 0.0115, 0.7946, 0.7515], ["O", 0.6418, 0.1575, 0.3455], ["O", 0.6625, 0.5378, 0.0484], ["O", 0.6305, 0.4926, 0.8129], ["Ca", 0.7067, 0.9454, 0.0924], ["O", 0.3816, 0.6197, 0.6458], ["O", 0.7302, 0.475, 0.2253], ["O", 0.1058, 0.2109, 0.9174], ["B", 0.0434, 0.7394, 0.8498], ["B", 0.644, 0.1962, 0.0147], ["O", 0.1786, 0.0678, 0.195], ["O", 0.4098, 0.1496, 0.8264], ["B", 0.3231, 0.6368, 0.5594], ["O", 0.8088, 0.9805, 0.6972], ["O", 0.7181, 0.343, 0.4472], ["O", 0.5838, 0.4142, 0.5766], ["O", 0.6644, 0.1782, 0.6818], ["Ca", 0.9239, 0.9403, 0.8428], ["B", 0.6889, 0.636, 0.5238], ["B", 0.3391, 0.3145, 0.3792], ["O", 0.6806, 0.9843, 0.5381], ["Ca", 0.0703, 0.6886, 0.119], ["B", 0.287, 0.2412, 0.5674], ["B", 0.6591, 0.264, 0.7495], ["B", 0.315, 0.8638, 0.8958], ["O", 0.2676, 0.6504, 0.4711], ["O", 0.9926, 0.6551, 0.4109], ["O", 0.3611, 0.7859, 0.9738], ["Ca", 0.0372, 0.0949, 0.6002], ["B", 0.9641, 0.7435, 0.6572], ["O", 0.036, 0.7934, 0.9479], ["O", 0.2263, 0.1714, 0.6305], ["B", 0.9341, 0.8437, 0.2662], ["O", 0.0351, 0.4335, 0.5319], ["O", 0.6907, 0.7574, 0.1136], ["Ca", 0.4606, 0.452, 0.7088], ["Ca", 0.3435, 0.5226, 0.1852], ["O", 0.7334, 0.5252, 0.5139], ["B", 0.3421, 0.4541, 0.963], ["Ca", 0.5502, 0.2404, 0.5301], ["O", 0.0774, 0.632, 0.8272], ["O", 0.3783, 0.0505, 0.1764], ["Ca", 0.5308, 0.6799, 0.0314], ["Ca", 0.8647, 0.1819, 0.0898], ["O", 0.7503, 0.8724, 0.8989], ["O", 0.8625, 0.0526, 0.5187], ["Ca", 0.4653, 0.074, 0.3432], ["Ca", 0.8374, 0.5643, 0.348], ["Ca", 0.7376, 0.6539, 0.7765], ["O", 0.9545, 0.2215, 0.2579], ["O", 0.5674, 0.9268, 0.9534], ["O", 0.7793, 0.0807, 0.2195], ["O", 0.5427, 0.9445, 0.681], ["O", 0.2865, 0.9159, 0.5217], ["O", 0.2701, 0.4184, 0.0436]]}, "run_times": ["r²SCAN and HSE06 on the channel's crystal in our DFT code (8 atoms): 8 s on 16 vCPUs (Intel Xeon).", "melt, quench and vibrations of the glass with PET-MAD, 6 runs (126 atoms): 2,785 to 2,914 s each on 4 vCPUs (AMD EPYC).", "r²SCAN relaxation of the glass in our DFT code, 6 runs (126 atoms): 351 to 1,269 s each on 16 vCPUs (AMD EPYC).", "levels of the glass in our DFT code, once with HSE06 and twice with dielectric-dependent PBE0, 6 runs (126 atoms): 346 to 601 s each on 16 vCPUs (AMD EPYC, Intel Xeon).", "melt and quench of the insulator on the channel with PET-MAD, 10 runs (297 atoms): 1,559 to 2,600 s each on 16 vCPUs (AMD EPYC).", "r²SCAN relaxation of the stack in our DFT code, 10 runs (393 atoms): 287 to 951 s each on 16 vCPUs (AMD EPYC, Intel Xeon)."]}